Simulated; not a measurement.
{"material": "amorphous Ge₃₅Sb₁₃Se₅₂", "family": "infrared chalcogenide glasses", "design": {"base": "Se", "second": "Ge", "second_percent": 35, "third": "Sb", "third_percent": 13, "fourth": null, "fourth_percent": 0}, "nominal_atomic_percent": {"Ge": 35.0, "Sb": 13.0, "Se": 52.0}, "method": "One cell of this glass, which learned potentials quenched from the melt and DFT then relaxed. One cell's values scatter about the glass's. The melts were cooled under a load, which was chosen to bring six trial glasses near their measured densities. So fast a quench leaves more disorder than a real glass has, and the composition may really crystallise or unmix. VASP then calculated the cells in r²SCAN+rVV10 at one k-point, without spin. A cell counts as relaxed if no force is over 0.15 eV/Å. A learned potential proposes how the ions follow a strain or a field, and directions in which it slides are pinned. That can leave one cell's modulus a fifth too high. The moduli are Voigt's averages, an upper bound. Neighbours are counted within 0.4 Å of the sum of their covalent radii but not across four-membered rings, and their means are over the atoms. The mean bond length averages each kind of bond's median. The formation energy is from the elements' crystals and molecules, whose runs had their own cutoff and k-meshes, with no correction. The electrons' responses are plain r²SCAN's. The spectrum is of independent electrons on a finer mesh, with the empty bands raised by HSE06's shift. Tauc's line is fitted where α is 100,000 to 400,000 per cm. The index is at 1550 nm, from that spectrum alone. The index leaves out the defects' absorption, below the Tauc gap or under 0.25 eV in r²SCAN. A nearly gapless cell's index can be a fifth from the others'.", "check_against_measurements": {"summary": "Against measurements on chalcogenide films and glasses, this method's mean error, and its root-mean-square error in a change, were: density 3% low and 4% (32 cases, and 1 with no value); Young's modulus 14% low and 20% (32 cases); index 7% high and 11% (18 cases); dielectric constant κ 4% high and 24% (8 cases, and 2 with no value); Tauc gap 22% low and 29% (27 cases). Over amorphous materials of all sorts, they were 1% high and 2% for 50 bond lengths, and 1% high and 13% for 53 coordination numbers. Between like materials the Tauc gap did no better than predicting no change. There were too few cases to judge dielectric constant κ. No formation energy or thermal conductivity was compared.", "properties": {"density": {"bar": "met", "least_change_taken_as_resolved": "10%"}, "Young's modulus": {"bar": "missed, with an error in a change of 20%, against a bar of 13% and 44% for predicting no change", "least_change_taken_as_resolved": "22%"}, "refractive index": {"bar": "missed, with an error in a change of 11%, against a bar of 3.5% and 22% for predicting no change", "least_change_taken_as_resolved": "13%"}, "mean bond length": {"bar": "missed, with an error in a change of 2.7% among films, against a bar of 2% and 22% for predicting no change", "least_change_taken_as_resolved": "4%"}, "mean coordination number": {"bar": "missed, with an error in a change of 13% (15% among films), against a bar of 10% and 69% for predicting no change", "least_change_taken_as_resolved": "17%"}}, "failed": {"Tauc gap, between like materials": "an error in a change of 29%, against a bar of 9% and 24% for predicting no change"}}, "atoms_in_the_cell": {"Ge": 35, "Sb": 14, "Se": 53}, "density_g_per_cm3": 4.808, "youngs_modulus_gpa": 24.426, "mean_coordination": 2.902, "mean_bond_length_angstrom": 2.525, "formation_energy_ev_per_atom": -0.14, "static_dielectric_constant": 18.871, "refractive_index": 3.168, "tauc_gap_ev": 1.191, "bulk_modulus_gpa": 17.946, "shear_modulus_gpa": 9.593, "electronic_dielectric_constant": 9.303, "hse06_gap_between_levels_at_gamma_ev": 1.433, "failures": [], "structure_from_the_learned_potential": {"cubic_cell_side_angstrom": 14.233, "positions_angstrom": {"Ge": [[4.606, 11.302, 4.294], [9.406, 7.746, 11.865], [0.295, 11.883, 1.228], [5.906, 9.247, 7.013], [1.903, 6.386, 8.551], [11.366, 5.649, 9.628], [5.599, 5.959, 5.847], [0.338, 8.286, 8.237], [12.799, 13.426, 10.862], [7.598, 1.666, 13.83], [7.679, 4.223, 11.272], [4.511, 10.976, 12.622], [12.651, 6.829, 7.608], [3.059, 1.332, 14.082], [4.495, 9.222, 9.472], [1.393, 14.081, 13.002], [9.439, 0.85, 2.628], [8.34, 6.175, 8.487], [12.809, 0.93, 8.865], [4.179, 8.038, 3.577], [6.181, 0.703, 10.92], [12.277, 10.623, 8.569], [8.063, 10.373, 0.043], [11.176, 11.873, 2.262], [9.373, 4.705, 1.485], [5.65, 7.537, 12.568], [2.195, 3.464, 0.719], [6.415, 12.903, 7.567], [12.82, 2.693, 2.849], [4.051, 1.567, 11.816], [13.47, 2.937, 7.126], [8.476, 11.608, 4.563], [5.153, 8.922, 1.309], [10.395, 12.5, 8.747], [9.943, 1.381, 11.071]], "Sb": [[1.165, 10.094, 6.494], [12.157, 11.845, 4.798], [4.162, 2.089, 3.29], [0.292, 13.513, 4.404], [0.959, 9.091, 10.776], [13.645, 9.424, 4.269], [2.604, 4.6, 6.619], [6.447, 0.553, 5.575], [1.355, 6.219, 13.191], [10.754, 5.817, 4.782], [7.956, 2.196, 9.504], [13.15, 5.408, 3.249], [11.96, 7.718, 0.505], [1.09, 2.897, 10.419]], "Se": [[3.802, 0.603, 5.385], [3.608, 8.783, 13.588], [11.91, 7.759, 12.15], [5.188, 13.271, 9.558], [5.812, 11.217, 0.817], [13.286, 0.182, 12.992], [9.524, 13.968, 4.684], [5.317, 5.813, 3.533], [9.821, 7.852, 9.338], [13.938, 5.3, 6.124], [3.275, 7.218, 10.396], [9.765, 4.342, 8.143], [11.915, 2.545, 10.525], [0.282, 3.832, 13.612], [7.308, 1.663, 1.929], [12.482, 10.924, 0.485], [3.394, 5.497, 0.448], [7.223, 7.963, 0.369], [9.253, 10.43, 2.397], [6.967, 13.821, 12.893], [5.195, 3.977, 7.024], [7.73, 6.94, 6.328], [2.342, 0.047, 10.825], [9.859, 2.118, 13.35], [3.477, 3.698, 10.926], [0.297, 7.709, 0.827], [10.675, 0.381, 7.764], [10.297, 13.197, 11.218], [6.258, 9.604, 11.275], [9.62, 5.272, 12.126], [8.32, 11.49, 7.997], [2.745, 10.842, 10.148], [11.454, 8.12, 5.916], [4.555, 11.517, 6.815], [1.646, 2.423, 7.734], [12.968, 10.985, 10.959], [3.994, 7.629, 6.531], [13.09, 1.535, 5.084], [1.412, 10.856, 3.003], [6.5, 5.848, 9.955], [6.462, 12.897, 3.754], [1.728, 11.789, 13.574], [1.777, 3.124, 3.044], [14.073, 12.052, 7.585], [9.169, 6.655, 2.987], [14.187, 14.129, 1.899], [10.324, 2.989, 3.283], [11.788, 5.095, 0.843], [6.243, 9.387, 4.306], [10.522, 13.809, 0.987], [3.96, 0.097, 1.605], [0.229, 5.323, 9.996], [6.249, 3.527, 13.13]]}}, "structure_relaxed_by_dft": {"cubic_cell_side_angstrom": 14.28, "positions_angstrom": {"Ge": [[4.59, 11.317, 4.382], [9.456, 7.795, 11.871], [0.286, 11.942, 1.234], [6.026, 9.22, 7.003], [1.877, 6.437, 8.6], [11.295, 5.63, 9.693], [5.586, 5.982, 5.849], [0.268, 8.319, 8.267], [12.832, 13.471, 10.9], [7.659, 1.678, 13.892], [7.657, 4.242, 11.311], [4.52, 11.026, 12.7], [12.635, 6.811, 7.643], [3.072, 1.332, 14.162], [4.505, 9.287, 9.463], [1.395, 14.14, 13.043], [9.451, 0.849, 2.645], [8.289, 6.182, 8.498], [12.872, 0.962, 8.897], [4.186, 8.105, 3.578], [6.212, 0.689, 10.999], [12.349, 10.693, 8.566], [8.125, 10.333, 14.272], [11.199, 11.901, 2.303], [9.407, 4.705, 1.53], [5.645, 7.565, 12.586], [2.223, 3.473, 0.753], [6.513, 12.945, 7.628], [12.853, 2.705, 2.865], [4.079, 1.562, 11.871], [13.487, 3.004, 7.133], [8.447, 11.584, 4.545], [5.23, 8.939, 1.319], [10.493, 12.588, 8.758], [9.974, 1.414, 11.125]], "Sb": [[1.151, 10.101, 6.493], [12.193, 11.861, 4.837], [4.177, 2.078, 3.395], [0.306, 13.51, 4.417], [0.968, 9.132, 10.816], [13.665, 9.432, 4.26], [2.577, 4.645, 6.654], [6.531, 0.514, 5.599], [1.352, 6.259, 13.236], [10.866, 5.858, 4.797], [7.947, 2.206, 9.57], [13.219, 5.432, 3.204], [11.94, 7.734, 0.448], [1.137, 2.932, 10.458]], "Se": [[3.853, 0.541, 5.453], [3.598, 8.833, 13.7], [11.969, 7.707, 12.134], [5.228, 13.316, 9.597], [5.887, 11.234, 0.764], [13.341, 0.236, 13.024], [9.539, 13.971, 4.689], [5.275, 5.859, 3.531], [9.795, 7.868, 9.315], [14.019, 5.331, 6.12], [3.241, 7.307, 10.447], [9.7, 4.32, 8.185], [11.946, 2.58, 10.559], [0.325, 3.833, 13.656], [7.298, 1.586, 1.928], [12.508, 10.947, 0.528], [3.363, 5.542, 0.498], [7.272, 7.919, 0.335], [9.29, 10.425, 2.397], [7.045, 13.858, 12.961], [5.19, 3.997, 7.029], [7.761, 6.894, 6.289], [2.376, 0.062, 10.877], [9.92, 2.146, 13.404], [3.555, 3.696, 10.91], [0.244, 7.861, 0.714], [10.746, 0.423, 7.759], [10.337, 13.269, 11.267], [6.274, 9.652, 11.332], [9.649, 5.281, 12.098], [8.423, 11.534, 8.055], [2.721, 10.894, 10.107], [11.528, 8.187, 5.897], [4.68, 11.528, 6.888], [1.639, 2.453, 7.768], [12.997, 11.016, 10.973], [4.042, 7.701, 6.587], [13.138, 1.563, 5.097], [1.444, 10.974, 3.029], [6.463, 5.903, 10.026], [6.444, 12.93, 3.762], [1.693, 11.838, 13.601], [1.79, 3.092, 3.088], [14.169, 12.113, 7.595], [9.247, 6.684, 3.01], [14.149, 14.169, 1.918], [10.334, 2.979, 3.322], [11.843, 5.115, 0.847], [6.28, 9.414, 4.32], [10.578, 13.85, 1.026], [4.004, 0.112, 1.639], [0.224, 5.329, 10.032], [6.285, 3.543, 13.21]]}}, "run_times": ["melt and quench on a learned NEP in LAMMPS, and an anneal on PET-MAD-S 1.6, 6 runs (96 to 104 atoms): 746 to 789 s each on 4 vCPUs (Intel Xeon).", "r²SCAN+rVV10 relaxation in VASP, 6 runs (96 to 104 atoms): 396 to 1,224 s each on 16 vCPUs (AMD EPYC, Intel Xeon).", "r²SCAN response to a field in VASP, 4 runs (96 to 104 atoms): 1,683 to 3,774 s each on 16 vCPUs (AMD EPYC, Intel Xeon).", "r²SCAN+rVV10 force constants in VASP, 4 runs (96 to 104 atoms): 592 to 822 s each on 16 vCPUs (AMD EPYC, Intel Xeon).", "r²SCAN+rVV10 elastic constants in VASP, 6 runs (96 to 104 atoms): 648 to 1,102 s each on 16 vCPUs (AMD EPYC, Intel Xeon).", "HSE06 levels in VASP, 4 runs (96 to 104 atoms): 113 to 260 s each on 16 vCPUs (AMD EPYC, Intel Xeon).", "r²SCAN optical spectrum in VASP, 4 runs (96 to 104 atoms): 473 to 712 s each on 16 vCPUs (AMD EPYC, Intel Xeon)."]}